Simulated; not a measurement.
{"formula": "SrLu2O4", "space_group": "Pnma", "property": "point defect", "of": {"defect": "Zr on Lu's site", "site": ["Lu", "4c", 0.0786, 0.25, 0.8912]}, "method": {"name": "r²SCAN supercell at one k-point, searched from several starting structures in PBEsol, corrected for its size, and set against HSE06's band edges", "program": "VASP 6.6.1, with our DFT code for the band edges and the permittivity, and pydefect 0.10.1 for the correction"}, "notes": ["Charges from +1 to −1 were calculated, in a supercell of 84 atoms whose images lie 10.0 Å apart. There, at one mean-value k-point, away from Γ, VASP relaxed twelve defect structures with PBEsol, and then, with r²SCAN, the best at each charge that the defect held. A relaxation stops, often at its first step in the second functional, once it is predicted to gain under 4 meV more in the first or 8 meV in the second, and that gain is counted. One that runs out of steps may have up to 50 meV left. The size correction (after Kumagai and Oba) uses a static permittivity of 15.9 to 17.7 by axis. Of two sites it is on the one that is lowest at a charge of +1, by 0.20 eV in PBEsol. Its other charges were started only there, and on another site its levels may differ.", "The remaining notes are on the crystal's structure and ground state.", "The gap in r²SCAN is typically 20 to 30% too narrow, by our tests."], "caution": "Some of these results are doubtful; see the notes after them.", "values": {"host_band_gap_eV": 5.3, "stable_charges": [1, 0], "further_charges_may_be_stable": true, "transition_levels": [{"charges": "+1/0", "above_valence_band_eV": 4.62, "below_conduction_band_eV": 0.68, "kind": "electron localised at the defect"}], "formation_energy_with_fermi_level_at_valence_band_top_eV": {"+1": -3.98, "0": 0.64}, "formation_energy_with_fermi_level_in_mid_gap_eV": -1.33, "growth_for_these_energies": {"favours_the_defect": "most", "chemical_potentials_from_elements_at_0_K_eV": {"Zr": -0.07, "Lu": -0.83}, "in_equilibrium_with": ["solid Lu₂O₃ from the Materials Project", "solid Zr₃O from the Materials Project", "solid SrZrO₃ from the Materials Project"]}, "unpaired_electrons": {"+1": 0, "0": 1}, "capture_of_a_carrier": {"charge_before": 0, "captures": "hole", "zero_phonon_line_eV": 4.62, "relaxation_energy_eV": 0.98, "mean_phonon_energy_meV": 63, "huang_rhys_factor": 15.6, "classical_barrier_to_nonradiative_capture_eV": 3.35, "emission_peak_if_radiative_eV": 3.63, "emission_width_at_300_K_eV": 0.64}}, "structure": {"cell": {"a": 9.965, "b": 3.331, "c": 11.73}, "sites": [["Sr", "4c", 0.2462, 0.25, 0.1508], ["Lu", "4c", 0.0739, 0.25, 0.3883], ["Lu", "4c", 0.0786, 0.25, 0.8912], ["O", "4c", 0.0757, 0.25, 0.5762], ["O", "4c", 0.2902, 0.25, 0.8306], ["O", "4c", 0.3776, 0.25, 0.521], ["O", "4c", 0.4816, 0.25, 0.2832]], "relaxed_in": "r²SCAN", "starting_structure": "a calculated one from the Open Quantum Materials Database"}, "ground_state": {"method": "r²SCAN", "program": "our DFT code", "energy_above_hull_meV_per_atom": 0, "magnetic_order": "none"}, "notes_on_the_results": {"notes": ["Aligned by the mean electrostatic potential, HSE06's valence-band top lies 0.94 eV below r²SCAN's, and its conduction-band bottom 0.30 eV above r²SCAN's, whose gap is 4.06 eV with the supercell's settings. Unless it is said below, a deep level stays put while those edges move, so its depth changes by that edge's shift.", "At the level (+1/0) the electron is localised on a single Zr (one with 6 O neighbours). Its energy is taken from the orbital that it fills, in the distorted cell with that orbital empty, since r²SCAN would spread it out, and moves with the conduction-band bottom from r²SCAN to HSE06. It isn't known whether the defect can turn negative, since no starting structure put a second electron into the first one's distortion.", "At a charge of +1, it has 6 O at 2.08 to 2.19 Å, where Lu had 6 O at 2.18 to 2.30 Å. At a charge of 0 the defect has the localised electron. 70% of its orbital is on one Zr. The Zr's 6 bonds to O, of 2.08 to 2.19 Å, lengthen by between 0.00 and 0.11 Å.", "At a charge of 0 the defect can capture a hole from the valence-band top, which frees 4.62 eV. The atoms then move, by 1.6 amu^½ Å in mass-weighted distance, and give 0.98 eV to phonons, so the emission peaks at 3.63 eV. Of that relaxation, 0.35 eV is the correction for the cell's size, mostly for the ions' polarisation beyond it. The motion and its forces are only those within the cell. By the forces that set off that motion, the phonons' mean energy is 63 meV, and so the Huang–Rhys factor is 16. That makes the band 0.59 eV wide at half its height in the cold, and 0.64 eV at 300 K. The two states' parabolas cross 3.4 eV up, which is the classical barrier to capture without light. Any error in HSE06's gap passes into these energies. Stiff modes rule the phonons' mean energy, so the Huang–Rhys factor is a lower bound. In our tests in GaN, this method's emission peaks were 0.15 to 0.9 eV too low.", "Where Zr has a partly filled d or f shell, its levels are less sure, since r²SCAN misplaces such a shell. At a charge of −1 the extra electrons spread widely from each of the search's usual starting structures that settled in PBEsol, whose conduction band lies too low. So four distorted starting structures were relaxed again at a k-point where that band lies 0.85 eV higher. None gave a settled structure with those electrons localised in the gap. A DX centre isn't ruled out.", "O₂ is taken as no richer than at 1000 K and 1 bar, and all else is at 0 K. With the Fermi level less than 3.98 eV above the valence-band top its energy is below zero, so it would form until it had pushed the Fermi level back.", "Only the nearest neighbours are listed, so longer bonds may be left out. HSE06 often makes so wide a gap too narrow, by a few tenths of an eV or, in the widest, by over 2 eV, so levels may lie further from one edge or both than is given, and one just inside the true gap may be missed. The edges' error also passes into the formation energies of charged states, and of those with a shallow or localised carrier.", "The remaining notes are on the crystal's structure and ground state.", "Learned potentials relaxed some other structures of this formula and put them higher, and DFT didn't calculate them, so one may still be lower."], "on_the_method": {"known_error": "Twenty donors' levels were 0.15 eV from measured ones on average, but the seven deeper than 0.1 eV were 0.4 off and the worst 1.4; formation energies were 0.5 eV off for Schottky and Frenkel pairs, nearly all in halides, and a like calculation of neutral oxygen vacancies was 0.8 eV off."}}, "run_times": {"this_property": ["Our DFT code, r²SCAN single point (28 atoms, 24 k-points): 17 s on 4 vCPUs (AMD EPYC).", "Our DFT code, HSE06 single point (28 atoms, 12 k-points): 86 s on 16 vCPUs (AMD EPYC).", "Our DFT code, r²SCAN single point with band energies (28 atoms, 48 k-points, bands at 4 k-points): 30 s on 4 vCPUs (AMD EPYC).", "Our DFT code, r²SCAN DFPT Γ-point phonons, permittivity and Born charges with their ground state (28 atoms, 24 k-points, further k-points of its own for the field's response): 2.2 min on 16 vCPUs (AMD EPYC).", "pydefect, finite-size charge corrections, 18 runs: 2 to 6 s each on 4 vCPUs, summing to 49 s.", "Its runs, timed or not, include those on the perfect crystal, and any on an element, but not those behind its hull of competing phases."]}}